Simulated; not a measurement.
{"material": "amorphous Si₀.₇Hf₀.₃O₂ on monolayer WSe₂", "family": "amorphous insulators on monolayer channels", "design": {"channel": "WSe2", "host": "Si", "guest": "Hf", "share": 0.3, "nitrogen": 0}, "what": "one periodic stack of amorphous Si₀.₇Hf₀.₃O₂ and monolayer WSe₂, with two interfaces", "formula": "Hf13W12H8O90Se24Si30", "method": "A stack is periodic, with one perfect trigonal prismatic sheet of 12 formula units between the two faces of a film of the insulator. The film was melted and quenched alone by the learned potential PET-MAD, with every mass set to 25 u, and four hydrogens on each face, which extra anions balance (two H₂O in an oxide). Restraints kept it within 21 Å, the anions apart, and each hydrogen on an anion near its face. That potential, with D3's dispersion, laid the sheet on the film and set the stack's height. Then r²SCAN+rVV10 relaxed its atoms for up to about eight steps at Γ, and r²SCAN at one other k-point lined up the sheet and the film's middle by the potentials at their atoms. The insulator's edges are medians over 6 cells of the glass alone, which PET-MAD quenched and r²SCAN relaxed. They are from PBE0 with 1/ε∞ of exact exchange, in one snapshot of PET-MAD's zero-point and 300 K vibrations. The sheet is cut from the 2H crystal, as r²SCAN+rVV10 relaxes that. Its edges are the free sheet's in HSE06, each moved as spin–orbit coupling moves r²SCAN's. The code is our DFT code, but for the crystal, the spin–orbit shifts and the glass's ε∞, which are VASP's.", "check_against_measurements": {"summary": "This method failed its check, against 20 barriers for holes by photoemission on MoS₂ and WS₂ of one or more layers. A change of insulator was 1.31 eV off (root mean square), where 0.5 was allowed and predicting no change gives 1.28. The values were 1.0 eV off, and the worst, one each of TiO₂ and ZnO, 2.5 eV. Three changes of channel on silica were 0.95 eV off, against 0.57. Six conduction edges by internal photoemission were from 0.4 eV too low to 1.4 eV too high. These figures are from before hydrogen was tethered to the anions in the melt. The channel's gap, which the barrier for electrons subtracts, is unchecked, as are the density, the permittivity and the bonds.", "properties": {}}, "caveats": ["The barriers rest on the dipoles of the film's faces, which the potential and the assumed amount of hydrogen set, and the standard errors leave that out. The potential feels no long-range field, and nothing keeps a film unpolarised. So a stack's barriers are for the film's middle, between faces whose own can differ by 2 eV. An insulator that is grown on a sheet may meet it quite differently, and its screening of the sheet's gap isn't included.", "A stack has a gap if r²SCAN gives it over 0.3 eV at its one k-point. The others are averaged in, and the mean is unsound if they are the majority.", "By our own rule, a cell is partly crystallised if its cations' strongest Bragg peak is over half a perfect crystal's. Glassy ones have 0.15 to 0.4 of it, and some lie between.", "The hybrid's gaps of these glasses can miss those of real films by about 2 eV either way. Silica's is 9.9 eV against a measured 8.9 (Afanas'ev and Stesmans, 2000).", "The quick quench leaves defects in some films, such as molecules of water, or silicon with under four anions."], "against_photoemission": "This very pair wasn't compared. In the check's SiO₂ on multilayer WSe₂, the insulator's conduction edge over the channel's valence edge is 0.41 eV below one group's measured value. This design may miss by another amount.", "this_stack": {"electron_barrier_ev": 1.288, "hole_barrier_ev": 5.397, "r2scan_gap_at_one_k_point_ev": 2.091}, "mean_of_all_stacks": {"electron_barrier_ev": 1.979, "hole_barrier_ev": 4.705, "percent_with_a_gap": 100.0}, "partly_crystallised": false, "strongest_bragg_peak_of_the_cations": 0.193, "closest_pair_across_without_hydrogen": {"atoms": "Se–O", "angstrom": 2.69}, "hydrogens_on_no_anion": 0, "oxygens_with_two_or_more_hydrogens": 0, "silicons_with_under_four_anions": 0, "quench_ps": 14.1, "structure_from_learned_potential": {"lattice_angstrom": [[11.424, 0.0, 0.0], [-5.712, 9.894, 0.0], [0.0, 0.0, 27.37]], "sites_fractional": [["W", 0.1693, 0.6702, 0.057], ["Se", 0.8363, 0.336, 0.9972], ["Se", 0.8335, 0.3354, 0.1174], ["W", 0.3339, 0.0018, 0.0579], ["Se", 0.0017, 0.6692, 0.9964], ["Se", 0.0016, 0.669, 0.1177], ["W", 0.1684, 0.169, 0.0575], ["Se", 0.8349, 0.8353, 0.9967], ["Se", 0.8355, 0.8363, 0.1186], ["W", 0.3356, 0.5024, 0.0571], ["Se", 0.0016, 0.1694, 0.9968], ["Se", 0.0013, 0.1686, 0.1182], ["W", 0.502, 0.8355, 0.0571], ["Se", 0.1681, 0.5022, 0.9966], ["Se", 0.1697, 0.5036, 0.1175], ["W", 0.501, 0.3356, 0.0572], ["Se", 0.1687, 0.0026, 0.9967], ["Se", 0.1678, 0.0026, 0.1186], ["W", 0.6684, 0.6702, 0.0579], ["Se", 0.335, 0.3354, 0.9964], ["Se", 0.3353, 0.3362, 0.1182], ["W", 0.8346, 0.0017, 0.0575], ["Se", 0.5024, 0.6688, 0.9964], ["Se", 0.5009, 0.669, 0.1183], ["W", 0.6675, 0.1684, 0.0568], ["Se", 0.3356, 0.8369, 0.9965], ["Se", 0.3355, 0.8355, 0.1181], ["W", 0.8348, 0.5026, 0.057], ["Se", 0.5003, 0.1685, 0.9972], ["Se", 0.5018, 0.1694, 0.1182], ["W", 0.002, 0.8366, 0.0575], ["Se", 0.6681, 0.5031, 0.9973], ["Se", 0.6683, 0.5023, 0.1181], ["W", 0.0023, 0.3357, 0.0576], ["Se", 0.6687, 0.0026, 0.996], ["Se", 0.6679, 0.0025, 0.1179], ["O", 0.2504, 0.4204, 0.344], ["O", 0.3048, 0.0099, 0.4582], ["O", 0.9795, 0.8757, 0.42], ["O", 0.5911, 0.05, 0.4492], ["Si", 0.8052, 0.8774, 0.7108], ["Si", 0.3582, 0.7498, 0.3507], ["Si", 0.1753, 0.3821, 0.8224], ["O", 0.1768, 0.518, 0.667], ["O", 0.7689, 0.2156, 0.5519], ["Si", 0.0792, 0.6323, 0.4914], ["O", 0.0232, 0.6555, 0.542], ["Hf", 0.1326, 0.9719, 0.6856], ["O", 0.6854, 0.0152, 0.8571], ["O", 0.9487, 0.9525, 0.6818], ["Hf", 0.3505, 0.5283, 0.6414], ["O", 0.6099, 0.6047, 0.3525], ["Si", 0.1938, 0.4606, 0.3909], ["Si", 0.6405, 0.3615, 0.8779], ["O", 0.7443, 0.9433, 0.5032], ["O", 0.6304, 0.24, 0.8387], ["Si", 0.0958, 0.4869, 0.2477], ["O", 0.036, 0.7944, 0.2466], ["O", 0.945, 0.079, 0.3838], ["Si", 0.3309, 0.8742, 0.7575], ["O", 0.2421, 0.4334, 0.4444], ["O", 0.7836, 0.6176, 0.4172], ["Si", 0.6704, 0.7878, 0.4874], ["O", 0.0564, 0.4817, 0.4911], ["Si", 0.8013, 0.7306, 0.5695], ["Hf", 0.2232, 0.1141, 0.5049], ["O", 0.6716, 0.3301, 0.9297], ["Hf", 0.6564, 0.0484, 0.5142], ["O", 0.2621, 0.3058, 0.8274], ["O", 0.5287, 0.5251, 0.444], ["O", 0.2016, 0.9257, 0.5365], ["O", 0.343, 0.5615, 0.5669], ["O", 0.2343, 0.7601, 0.588], ["O", 0.9506, 0.3539, 0.7173], ["Si", 0.4172, 0.3386, 0.8192], ["Hf", 0.3836, 0.1818, 0.4013], ["O", 0.5372, 0.1446, 0.6899], ["O", 0.4843, 0.9909, 0.7713], ["Hf", 0.2181, 0.7289, 0.6627], ["O", 0.5097, 0.7117, 0.505], ["O", 0.4951, 0.3562, 0.871], ["O", 0.1152, 0.8356, 0.6346], ["O", 0.5039, 0.4475, 0.5499], ["O", 0.2452, 0.7453, 0.4889], ["O", 0.8016, 0.9461, 0.7623], ["O", 0.7423, 0.7133, 0.5142], ["Si", 0.0463, 0.0354, 0.4095], ["O", 0.6678, 0.4548, 0.2917], ["O", 0.9808, 0.3596, 0.2177], ["Hf", 0.4067, 0.7618, 0.5662], ["O", 0.0275, 0.3393, 0.3975], ["O", 0.2704, 0.805, 0.3234], ["O", 0.3982, 0.7284, 0.6389], ["O", 0.6908, 0.8962, 0.6783], ["O", 0.498, 0.1115, 0.3737], ["O", 0.8356, 0.089, 0.6181], ["O", 0.4479, 0.4731, 0.2821], ["O", 0.272, 0.8986, 0.7063], ["O", 0.9617, 0.8192, 0.5697], ["O", 0.0492, 0.8796, 0.8519], ["O", 0.1899, 0.0944, 0.3823], ["O", 0.2263, 0.3161, 0.5239], ["O", 0.7608, 0.5027, 0.8534], ["Si", 0.4663, 0.2227, 0.6653], ["O", 0.375, 0.2589, 0.4677], ["O", 0.8721, 0.1858, 0.4594], ["Si", 0.9101, 0.3062, 0.773], ["O", 0.4026, 0.6707, 0.3118], ["O", 0.9514, 0.6729, 0.7924], ["O", 0.4448, 0.9458, 0.5264], ["O", 0.7204, 0.4451, 0.7598], ["O", 0.1432, 0.639, 0.2234], ["O", 0.0204, 0.6712, 0.445], ["O", 0.4931, 0.8767, 0.3748], ["Hf", 0.411, 0.4907, 0.5001], ["O", 0.0855, 0.9234, 0.7549], ["Si", 0.3057, 0.9071, 0.498], ["O", 0.0766, 0.1096, 0.4643], ["O", 0.5977, 0.924, 0.5848], ["O", 0.2639, 0.5234, 0.7924], ["Si", 0.5798, 0.0382, 0.3907], ["O", 0.0293, 0.2839, 0.7957], ["Si", 0.942, 0.7203, 0.4086], ["Hf", 0.5803, 0.2258, 0.758], ["Si", 0.3853, 0.643, 0.7616], ["Si", 0.1555, 0.252, 0.5781], ["O", 0.0146, 0.2536, 0.5596], ["Si", 0.5499, 0.4637, 0.3217], ["Si", 0.0739, 0.8274, 0.7998], ["O", 0.231, 0.4748, 0.2519], ["O", 0.2198, 0.3319, 0.6264], ["O", 0.4199, 0.2158, 0.79], ["Si", 0.8384, 0.5175, 0.8023], ["Si", 0.0942, 0.797, 0.575], ["O", 0.1463, 0.415, 0.8774], ["Hf", 0.6523, 0.9632, 0.7891], ["O", 0.1504, 0.1106, 0.573], ["Si", 0.5823, 0.4609, 0.6], ["O", 0.3031, 0.1355, 0.6639], ["O", 0.7431, 0.1248, 0.3728], ["O", 0.4266, 0.5771, 0.7158], ["O", 0.2223, 0.8342, 0.801], ["O", 0.6817, 0.7782, 0.4284], ["O", 0.5146, 0.339, 0.7077], ["O", 0.9817, 0.7126, 0.3532], ["Si", 0.7168, 0.9302, 0.6206], ["Hf", 0.5874, 0.5336, 0.7256], ["O", 0.9146, 0.4285, 0.805], ["Si", 0.8869, 0.1773, 0.4003], ["Hf", 0.0617, 0.3166, 0.4826], ["Si", 0.6494, 0.6291, 0.4096], ["Si", 0.3361, 0.5125, 0.2969], ["O", 0.5421, 0.3067, 0.6154], ["Si", 0.8785, 0.2304, 0.5915], ["O", 0.2508, 0.6237, 0.3879], ["O", 0.318, 0.7299, 0.7367], ["O", 0.5152, 0.7619, 0.7888], ["O", 0.0421, 0.5113, 0.2989], ["O", 0.4689, 0.3385, 0.3585], ["O", 0.7532, 0.179, 0.7699], ["O", 0.9308, 0.3616, 0.6249], ["O", 0.5269, 0.5183, 0.6446], ["Si", 0.012, 0.4528, 0.6719], ["Hf", 0.0847, 0.7068, 0.2981], ["O", 0.7401, 0.5783, 0.5929], ["O", 0.746, 0.8157, 0.5993], ["O", 0.7455, 0.716, 0.7185], ["O", 0.5009, 0.4815, 0.79], ["O", 0.0195, 0.5968, 0.6755], ["H", 0.6951, 0.3942, 0.3049], ["H", 0.9783, 0.8325, 0.2501], ["H", 0.0999, 0.6512, 0.195], ["H", 0.0093, 0.3117, 0.1962], ["H", 0.1017, 0.9759, 0.8563], ["H", 0.719, 0.9943, 0.8859], ["H", 0.6653, 0.1858, 0.8531], ["H", 0.0822, 0.4462, 0.8793]]}, "structure_after_r2scan": {"lattice_angstrom": [[11.424, 0.0, 0.0], [-5.712, 9.894, 0.0], [0.0, 0.0, 27.37]], "sites_fractional": [["W", 0.1673, 0.67, 0.0623], ["Se", 0.835, 0.3365, 0.0013], ["Se", 0.8322, 0.3365, 0.1234], ["W", 0.3329, 0.0026, 0.0628], ["Se", 1.0, 0.6698, 0.0013], ["Se", 0.999, 0.6699, 0.1223], ["W", 0.1674, 0.1701, 0.0626], ["Se", 0.833, 0.8364, 0.0013], ["Se", 0.8335, 0.8369, 0.1235], ["W", 0.3341, 0.5029, 0.0623], ["Se", 0.0003, 0.1703, 0.0017], ["Se", 0.0001, 0.1693, 0.1236], ["W", 0.4998, 0.8361, 0.0623], ["Se", 0.1665, 0.5028, 0.0016], ["Se", 0.1677, 0.5028, 0.1232], ["W", 0.5002, 0.3363, 0.0621], ["Se", 0.1674, 0.0038, 0.0013], ["Se", 0.1666, 0.0032, 0.1236], ["W", 0.667, 0.67, 0.0627], ["Se", 0.3336, 0.3363, 0.0011], ["Se", 0.3341, 0.3366, 0.1235], ["W", 0.8333, 0.003, 0.0625], ["Se", 0.5005, 0.6696, 0.0014], ["Se", 0.5, 0.6698, 0.1236], ["W", 0.6668, 0.1705, 0.062], ["Se", 0.3334, 0.8367, 0.0014], ["Se", 0.3337, 0.8361, 0.1237], ["W", 0.8322, 0.5019, 0.0619], ["Se", 0.4987, 0.1686, 0.0014], ["Se", 0.5004, 0.17, 0.1234], ["W", 0.0002, 0.8378, 0.0621], ["Se", 0.6664, 0.5037, 0.0013], ["Se", 0.6665, 0.5026, 0.1234], ["W", 0.9999, 0.3365, 0.0629], ["Se", 0.6668, 0.0033, 0.0012], ["Se", 0.6664, 0.0034, 0.1231], ["O", 0.253, 0.4217, 0.343], ["O", 0.3041, 0.0089, 0.4566], ["O", 0.9824, 0.8771, 0.4189], ["O", 0.5913, 0.0501, 0.4476], ["Si", 0.8047, 0.8784, 0.7092], ["Si", 0.3611, 0.7505, 0.3496], ["Si", 0.176, 0.3838, 0.8215], ["O", 0.1785, 0.5196, 0.6654], ["O", 0.7718, 0.218, 0.5502], ["Si", 0.0809, 0.6314, 0.4921], ["O", 0.0268, 0.6533, 0.5434], ["Hf", 0.1327, 0.9733, 0.6847], ["O", 0.6806, 0.0141, 0.856], ["O", 0.9488, 0.9538, 0.6801], ["Hf", 0.352, 0.5305, 0.6397], ["O", 0.6153, 0.6049, 0.3507], ["Si", 0.1957, 0.4631, 0.3892], ["Si", 0.6407, 0.3623, 0.8778], ["O", 0.7449, 0.9446, 0.5013], ["O", 0.6299, 0.2418, 0.8366], ["Si", 0.0843, 0.4714, 0.254], ["O", 0.0573, 0.8234, 0.2546], ["O", 0.9446, 0.079, 0.3826], ["Si", 0.3312, 0.8752, 0.7563], ["O", 0.2438, 0.4341, 0.4428], ["O", 0.7867, 0.6191, 0.4171], ["Si", 0.6721, 0.7891, 0.4853], ["O", 0.0574, 0.4806, 0.4903], ["Si", 0.803, 0.7311, 0.5675], ["Hf", 0.2245, 0.1146, 0.5027], ["O", 0.673, 0.3289, 0.9287], ["Hf", 0.659, 0.0508, 0.5124], ["O", 0.263, 0.3076, 0.8248], ["O", 0.5307, 0.5259, 0.4422], ["O", 0.2026, 0.9257, 0.5351], ["O", 0.3443, 0.5637, 0.5649], ["O", 0.238, 0.7665, 0.5878], ["O", 0.9525, 0.3542, 0.7159], ["Si", 0.4183, 0.3409, 0.8179], ["Hf", 0.3847, 0.1836, 0.3987], ["O", 0.5406, 0.1479, 0.6882], ["O", 0.4845, 0.992, 0.7695], ["Hf", 0.2192, 0.7303, 0.6619], ["O", 0.5116, 0.7131, 0.5029], ["O", 0.4957, 0.3574, 0.8691], ["O", 0.1135, 0.8355, 0.6342], ["O", 0.505, 0.4488, 0.5476], ["O", 0.2478, 0.7445, 0.4898], ["O", 0.8005, 0.9467, 0.7606], ["O", 0.7445, 0.7153, 0.5122], ["Si", 0.047, 0.0362, 0.4076], ["O", 0.6745, 0.4612, 0.2914], ["O", 0.9622, 0.3311, 0.2339], ["Hf", 0.4072, 0.7637, 0.5645], ["O", 0.03, 0.3391, 0.3973], ["O", 0.2741, 0.8071, 0.3228], ["O", 0.3991, 0.7298, 0.6369], ["O", 0.6913, 0.8972, 0.6759], ["O", 0.4977, 0.1111, 0.3722], ["O", 0.8383, 0.0894, 0.6156], ["O", 0.4477, 0.4733, 0.2804], ["O", 0.2725, 0.9002, 0.705], ["O", 0.9636, 0.8191, 0.5674], ["O", 0.0444, 0.8729, 0.8508], ["O", 0.1911, 0.0967, 0.3807], ["O", 0.2287, 0.3173, 0.5221], ["O", 0.7592, 0.5031, 0.8516], ["Si", 0.468, 0.2243, 0.6637], ["O", 0.3766, 0.2585, 0.4655], ["O", 0.8719, 0.1853, 0.4581], ["Si", 0.9109, 0.3069, 0.7719], ["O", 0.4046, 0.671, 0.3107], ["O", 0.9509, 0.6724, 0.79], ["O", 0.4467, 0.9485, 0.5249], ["O", 0.7199, 0.445, 0.758], ["O", 0.0978, 0.6095, 0.227], ["O", 0.0229, 0.6753, 0.4469], ["O", 0.4962, 0.8776, 0.3736], ["Hf", 0.4121, 0.4929, 0.498], ["O", 0.0842, 0.9221, 0.7534], ["Si", 0.3068, 0.9075, 0.4966], ["O", 0.0786, 0.1122, 0.4623], ["O", 0.5997, 0.9247, 0.5827], ["O", 0.2632, 0.5244, 0.7905], ["Si", 0.5805, 0.0388, 0.389], ["O", 0.0301, 0.2853, 0.7947], ["Si", 0.9454, 0.7209, 0.4084], ["Hf", 0.5812, 0.2276, 0.7572], ["Si", 0.3854, 0.6434, 0.76], ["Si", 0.1576, 0.2531, 0.5761], ["O", 0.017, 0.255, 0.5575], ["Si", 0.5516, 0.4652, 0.3193], ["Si", 0.0729, 0.8265, 0.7986], ["O", 0.2287, 0.4757, 0.2508], ["O", 0.2226, 0.334, 0.6243], ["O", 0.4206, 0.2189, 0.7876], ["Si", 0.8374, 0.5175, 0.8011], ["Si", 0.0967, 0.7983, 0.5745], ["O", 0.1517, 0.4167, 0.8767], ["Hf", 0.6524, 0.9646, 0.7884], ["O", 0.1512, 0.111, 0.5707], ["Si", 0.5832, 0.4622, 0.5978], ["O", 0.3045, 0.1357, 0.6618], ["O", 0.7436, 0.126, 0.3714], ["O", 0.4267, 0.5781, 0.7139], ["O", 0.2225, 0.8353, 0.7995], ["O", 0.6831, 0.7786, 0.4264], ["O", 0.5134, 0.3409, 0.7056], ["O", 0.9875, 0.7088, 0.3542], ["Si", 0.7188, 0.931, 0.6184], ["Hf", 0.5878, 0.5339, 0.7244], ["O", 0.9142, 0.4292, 0.8031], ["Si", 0.8869, 0.1778, 0.3988], ["Hf", 0.0632, 0.3157, 0.4803], ["Si", 0.6526, 0.6297, 0.4079], ["Si", 0.3358, 0.5129, 0.295], ["O", 0.5439, 0.3086, 0.6135], ["Si", 0.8811, 0.2316, 0.5896], ["O", 0.2577, 0.6271, 0.3883], ["O", 0.3182, 0.7311, 0.7349], ["O", 0.5156, 0.7633, 0.7867], ["O", 0.06, 0.5148, 0.3074], ["O", 0.4687, 0.3396, 0.3561], ["O", 0.7545, 0.1793, 0.7685], ["O", 0.9338, 0.3618, 0.6235], ["O", 0.5281, 0.5207, 0.642], ["Si", 0.0137, 0.4534, 0.6706], ["Hf", 0.0891, 0.708, 0.2977], ["O", 0.7414, 0.5786, 0.5906], ["O", 0.7477, 0.8162, 0.5973], ["O", 0.745, 0.717, 0.7161], ["O", 0.5016, 0.484, 0.7884], ["O", 0.0201, 0.5971, 0.6736], ["H", 0.6568, 0.3799, 0.2748], ["H", 0.0353, 0.8308, 0.2209], ["H", 0.0757, 0.6215, 0.1937], ["H", 0.9805, 0.2765, 0.2116], ["H", 0.1044, 0.9636, 0.8617], ["H", 0.6882, 0.9893, 0.8889], ["H", 0.6616, 0.185, 0.8512], ["H", 0.0851, 0.443, 0.8826]]}, "definitions": "The barrier for holes is the channel's valence edge less the insulator's, and that for electrons is the insulator's conduction edge less the channel's. By our own rule, the glass's valence edge passes over one filled level for every 20 anions, which in oxides usually puts it 0.2 to 0.7 eV under the highest, and with nitrogen can put it further. Its conduction edge passes over up to as many empty levels that are spread over fewer than ten atoms.", "run_times": ["r²SCAN and HSE06 on the channel in our DFT code, 2 runs (3 to 12 atoms): 24 to 45 s each on 16 vCPUs (AMD EPYC, Intel Xeon).", "melt, quench and vibrations of the glass with PET-MAD, 6 runs (111 atoms): 2,100 to 2,562 s each on 4 vCPUs (AMD EPYC).", "r²SCAN relaxation of the glass in our DFT code, 6 runs (111 atoms): 136 to 384 s each on 16 vCPUs (AMD EPYC, Intel Xeon).", "levels of the glass in our DFT code, once with HSE06 and twice with dielectric-dependent PBE0, 6 runs (111 atoms): 381 to 595 s each on 16 vCPUs (AMD EPYC, Intel Xeon).", "melt and quench of the film with PET-MAD, 16 runs (141 atoms): 845 to 2,476 s each on 4 vCPUs (AMD EPYC, Intel Xeon).", "relaxation of the sheet on the film with PET-MAD and D3, 16 runs (177 atoms): 141 to 790 s each on 4 vCPUs (AMD EPYC, Intel Xeon).", "r²SCAN+rVV10 relaxation of the stack in our DFT code, 16 runs (177 atoms): 93 to 211 s each on 16 vCPUs (AMD EPYC)."]}